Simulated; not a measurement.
{"formula": "Sr2Au5Ga2", "space_group": "P4/mmm", "property": "Mössbauer parameters", "of": {"nucleus": "197Au"}, "method": {"name": "r²SCAN", "program": "dft", "known_error": "Those of linear gold(I) were 11 to 38% too small, and those of square-planar gold(III) up to 1.9 mm/s off, most of all where the measured one is near zero."}, "notes": ["Spin–orbit coupling is left out, which can move the gradients at and beside Au. In our tests it moved some heavy elements' by next to nothing, and Bi's in Bi₂Se₃ by over half.", "The line was fitted to shifts from −1.47 to +2.45 mm/s, so one outside that range may be further off."], "values": {"sites": {"Au1": {"isomer_shift_mm_per_s": null, "quadrupole_splitting_mm_per_s": -0.73, "Vzz_1e21_V_per_m2": -6.89, "asymmetry": 0, "Vzz_axis": "along c (towards a neighbouring Ga)"}, "Au2": {"isomer_shift_mm_per_s": null, "quadrupole_splitting_mm_per_s": -2.19, "Vzz_1e21_V_per_m2": -20.1, "asymmetry": 0.43, "Vzz_axis": "at right angles to c"}}}, "structure": {"cell": {"a": 4.685, "c": 8.924}, "sites": [["Sr", "1a", 0, 0, 0], ["Sr", "1b", 0, 0, 0.5], ["Au", "1c", 0.5, 0.5, 0], ["Au", "4i", 0, 0.5, 0.2338], ["Ga", "2h", 0.5, 0.5, 0.3535]], "relaxed_in": "r²SCAN", "starting_structure": "a calculated one from the Alexandria database"}, "ground_state": {"method": "r²SCAN", "program": "dft", "energy_above_hull_meV_per_atom": 83, "magnetic_order": "none"}, "notes_on_the_results": {"notes": ["The parameters are for atoms at rest. Velocities are for the γ ray of 77.3 keV. The splitting has the sign of eQVzz, for the ground level's tabulated quadrupole moment Q of +547 mb (Stone, IAEA, INDC(NDS)-0833, 2021). A site's number counts its element's sites in the structure's order.", "At Au1 the isomer shift comes out as +2.67 mm/s.", "At Au2 the isomer shift comes out as +4.69 mm/s.", "By Löwdin's projections in the DFT code, Au1's d orbitals hold 9.71 electrons, and dxy + dx²−y² − (dxz + dyz)/2 − dz² is 0.00, with z along the axis of Vzz; Au2's d orbitals hold 9.67 electrons, and dxy + dx²−y² − (dxz + dyz)/2 − dz² is +0.06, with z along the axis of Vzz. These counts move charge from anions to cations, so they compare only between sites with like neighbours, and to about 0.03 electron. A positive imbalance makes Vzz more positive, but uneven p orbitals, which aren't counted, often outweigh it.", "The isomer shift is against a source in Pt, from the density at the nucleus by a straight line that is fitted to the measured shifts of 12 sites. It misses those by nearly a fifth of their range, so the shift isn't given as a value."]}, "run_times": {"this_property": ["r²SCAN single point with electric field gradients (9 atoms, 1,944 k-points): 32 s on 4 vCPUs (AMD EPYC).", "r²SCAN single point with electric field gradients on a coarser k-mesh as a check (9 atoms, 968 k-points): 49 s on 4 vCPUs (Intel Xeon).", "r²SCAN single point (9 atoms, 486 k-points): 24 s on 4 vCPUs (AMD EPYC).", "Together these used 7.0 vCPU-minutes."]}}